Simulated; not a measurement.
{"formula": "Eu2PdH4", "space_group": "Pnma", "property": "lattice thermal conductivity", "of": {"temperature_K": 600}, "method": {"name": "the phonons' Boltzmann equation with three-phonon, four-phonon and isotope scattering but none by spins, and wave-like tunnelling between branches, on forces from r²SCAN", "program": "The DFT code, phono3py 4.13 and FourPhonon 1.3, with our own scripts for the force constants", "known_error": "In our tests near 300 K, some in PBEsol, crystals that were too anharmonic for this method or had imaginary modes came out at 0.3 to 4 times the measured value."}, "notes": ["The forces are those of the ferromagnetic state that was calculated, at 0 K. Heat that the spins carry is left out, and so is their scattering of phonons. That scattering would lower the lattice's part, above all where the spins are disordered. In our test at 300 K, MnF₂, MnO and MnTe, and NiO and Fe₂O₃ with a U, came out at 0.7 to 1.4 times their measured conductivities, but Cr₂O₃ at 3.4 times.", "An element's sites are numbered in the order in which the structure lists them.", "Wavevectors q are in the reciprocal axes of the conventional cell.", "The remaining notes are on the crystal's structure and ground state.", "r²SCAN can make the volume of a compound of divalent Eu 5% too small.", "r²SCAN puts europium's filled 4f states too high, so the real gap may be much wider than r²SCAN's.", "r²SCAN can choose the wrong magnetic order, or give one to a crystal that really has none."], "caution": "Some of these results are doubtful; see the notes after them.", "structure": {"cell": {"a": 7.444, "b": 5.382, "c": 9.489}, "sites": [["Eu", "4c", 0.0093, 0.25, 0.1692], ["Eu", "4c", 0.3505, 0.25, 0.9092], ["Pd", "4c", 0.2612, 0.25, 0.5853], ["H", "4c", 0.173, 0.25, 0.4071], ["H", "4c", 0.4989, 0.25, 0.6024], ["H", "8d", 0.1758, 0.5257, 0.6571]], "relaxed_in": "r²SCAN", "starting_structure": "a measured one, of the deuterated compound, from the Crystallography Open Database"}, "values": {"conductivity_W_per_m_K": null}, "ground_state": {"method": "r²SCAN", "program": "dft", "energy_above_hull_meV_per_atom": 26, "magnetic_order": "ferromagnetic"}, "notes_on_the_results": {"notes": ["The conductivity isn't settled, since in displacements as large as thermal motion's at 600 K the cubic forces are 41.9% of the harmonic ones, and we trust force constants of the lattice at rest only up to 30%. The fitted force constants give no imaginary phonon.", "Its phonons' widths are on average 44.3% of their frequencies, counting none as over 100%, where we trust this perturbation theory only up to 8%. Without four-phonon scattering, whose calculated rates are unsure once they are so high, the mean width would be 16.6%. The solution itself came to 0.71 W/(m K), as a mean over directions. That and the figures below may be far off, and count as no values. In our tests, crystals that were too anharmonic mostly came out at 0.4 to 0.9 times their measured conductivities, but CuI at 4 times. The force constants were fitted to the forces in 50 randomly displaced supercells, with Born charges found by perturbation theory with PBEsol+U, on the crystal as relaxed in that, with a U of 8.8 eV on Eu.", "By direction, the solution came to 0.74 W/(m K) along a, 0.68 along b and 0.72 along c.", "The heat capacity is 2.60 MJ/(m³ K). In displacements as large as classical thermal motion's, the cubic forces are 42% of the harmonic ones. The strongest bonds set that figure, which says little of a loosely held atom. Over all the modes, most of which carry little heat, the phonons' widths are on average 44.3% of their frequencies, and would be 16.6% without four-phonon scattering. Four-phonon collisions make 37% of the scattering of those that carry the heat.", "Half of the heat is carried by phonons below 34 cm⁻¹, and nine tenths below 84, in a spectrum that reaches 1467 and whose widest gap runs from 616 to 1194. Half is carried by free paths of over 8.4 nm, in modes that hold 0.42% of the heat capacity. Half is carried by phonons that are faster than 1.8 km/s, and half by those that live longer than 3.9 ps. These medians follow whichever modes still carry the heat, so more scattering can raise them.", "By frequency, 20% of the heat is carried below 20 cm⁻¹, and from there, in steps of 10 cm⁻¹, the shares are 23, 24, 11, 5, 2, 4, 4 and 3%, with 5% above 100. By branch, counted from the lowest at each wavevector, the first 6 carry 24, 23, 28, 2, 4 and 1%, and the other 78 together 18%.", "These are the 8 modes with the largest shares of the heat on this mesh of 225 wavevectors, each with its number of equivalent wavevectors, its frequency, speed and lifetime, and their joint share: branch 3 at q = (0, 0, 1/5), ×2, 25 cm⁻¹, 3.5 km/s, 10 ps, 5.0%; branch 3 at q = (1/5, 0, 1/5), ×4, 38 cm⁻¹, 3.1 km/s, 4.9 ps, 3.9%; branch 3 at q = (1/5, 0, 0), ×2, 33 cm⁻¹, 3.5 km/s, 5.9 ps, 3.9%; branch 3 at q = (1/5, 1/9, 0), ×4, 40 cm⁻¹, 3.3 km/s, 4.0 ps, 3.5%; branch 2 at q = (0, 0, 1/5), ×2, 14 cm⁻¹, 1.9 km/s, 24 ps, 3.5%; branch 3 at q = (1/5, 1/9, 1/5), ×8, 45 cm⁻¹, 3.0 km/s, 2.9 ps, 3.5%; branch 1 at q = (1/5, 0, 0), ×2, 15 cm⁻¹, 1.6 km/s, 20 ps, 2.9%; branch 2 at q = (0, 1/9, 0), ×2, 14 cm⁻¹, 2.0 km/s, 19 ps, 2.8%. The modes nearest Γ also stand for the longer waves that the mesh misses, so their shares, and those of the lowest frequencies, depend on the mesh. The four-phonon rates are sampled at random, so the lifetime and share of a mode that is scattered mostly that way can be far off.", "It would be 44% higher without four-phonon scattering, the same with one isotope of each element, and the same by relaxation times, which treat every collision as resisting the flow. Tunnelling between modes gives 43% of it, or 0.30 W/(m K), which is left out of the shares of the heat above. Our own correction for the longest sound waves, which phono3py's mesh samples poorly, gives 12% of the conductivity. In grains of 100 nm, whose walls scatter every phonon, it is 0.66 W/(m K), or 93% as much. That includes 0.30 W/(m K) of tunnelling, which was calculated again with the walls' scattering added to the modes' widths. Of the heat in those grains, tunnelling aside, half is carried below 35 cm⁻¹ and nine tenths below 86, and the lowest three branches carry 72%. With tunnelling, the conductivity within such a grain is 0.69 W/(m K) along a, 0.64 along b and 0.65 along c. Tunnelling isn't calculated again for the mean values without four-phonon scattering and with one isotope of each element, but is held at 0.30 W/(m K).", "By the fitted force constants, the lowest optical mode at Γ is 47 cm⁻¹, moving the atoms mostly along a, with 73% of its kinetic energy on Eu (58% on Eu2 and 15% on Eu1) and 26% on Pd; and the lowest mode of the waves that double the cell, at q = (0, 0, 1/2), is 29 cm⁻¹, moving the atoms mostly along a, with 74% of its kinetic energy on Eu (42% on Eu2 and 31% on Eu1) and 25% on Pd. Under 40 cm⁻¹ the fit can be off by tens of cm⁻¹, and can hide a weak instability. A mode can be low because its atoms are heavy, so these shares needn't show which atom is held most loosely.", "At 600 K its phonons are strongly damped. Heat then also shifts their frequencies, which is left out, and can change the value by a third or more. The widths and the four-phonon share may be too high, and the conductivity too low, since the crystal has stiff bonds, with phonons up to 1467 cm⁻¹, and where such bonds swing, as in a molecular ion, this method can overstate four-phonon scattering. Hydrogen's zero-point motion is large, and its effect on the force constants is left out. In our test, r²SCAN gave LiH 1.5 times its measured conductivity, and NaH 3 times a pressed pellet's.", "A separate calculation of its harmonic spectrum, by frozen waves, found no imaginary mode at its own wavevectors."]}, "run_times": {"this_property": ["Drawing of randomly displaced supercells: 3 s on 4 vCPUs (AMD EPYC).", "r²SCAN single point, 54 runs (spin-polarised): from 28 s (84 atoms, 6 k-points) to 2.7 min (140 atoms, 9 k-points) on 16 vCPUs, summing to 64 min.", "PBEsol+U single point (28 atoms, 45 k-points, spin-polarised): 26 s on 4 vCPUs (AMD EPYC).", "PBEsol+U single point (28 atoms, 108 k-points, spin-polarised): 16 s on 16 vCPUs (AMD EPYC).", "PBEsol+U relaxation (28 atoms, 45 k-points, spin-polarised, 5 steps): 14 s on 16 vCPUs (AMD EPYC).", "PBEsol+U single point with band energies, 2 runs (28 atoms, 108 k-points, spin-polarised): 22 s (bands at 18 k-points) and 44 s (bands at 56 k-points) on 16 vCPUs (AMD EPYC).", "PBEsol+U DFPT permittivity and Born charges with their ground state (28 atoms, 72 k-points, further k-points of its own for the field's response, spin-polarised): 2.1 min on 16 vCPUs (AMD EPYC).", "phono3py and FourPhonon, phonon Boltzmann transport with three-phonon scattering and randomly sampled four-phonon processes, after a fit of force constants to given forces (28 atoms, 225 three-phonon q-points): 4.0 min on 16 vCPUs (Intel Xeon).", "Together these used 19 vCPU-hours."]}}